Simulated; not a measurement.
{"formula": "Hf4Ga2CN", "space_group": "P-3m1", "property": "electric field gradients and quadrupole couplings", "method": {"name": "r²SCAN", "program": "dft", "known_error": "In our tests on 74 crystals, 83 quadrupole couplings of various elements lay typically 10% from the measured ones, and within 25% four times in five, though small ones can be far off."}, "notes": ["The gradients are for atoms at rest. Vzz is the tensor's principal value of largest size. A coupling is the size of eQVzz/h, for the isotope's tabulated quadrupole moment Q (Stone, IAEA, INDC(NDS)-0833, 2021). A site's number counts its element's sites in the structure's order.", "Spin–orbit coupling is left out, which can move the gradients at and beside Hf. In our tests it moved some heavy elements' by next to nothing, and Bi's in Bi₂Se₃ by over half."], "caution": "Some of these results are doubtful; see the notes after them.", "structure": {"cell": {"a": 3.251, "c": 13.799}, "sites": [["Hf", "2d", "1/3", "2/3", 0.0908], ["Hf", "2d", "1/3", "2/3", 0.4105], ["Ga", "2d", "1/3", "2/3", 0.7482], ["C", "1a", 0, 0, 0], ["N", "1b", 0, 0, 0.5]], "relaxed_in": "r²SCAN", "starting_structure": "a calculated one from the Open Quantum Materials Database"}, "values": {"sites": {"Hf1": {"Vzz_1e21_V_per_m2": 9.28, "asymmetry": 0.0, "isotope": "177Hf", "quadrupole_coupling_size_MHz": 756, "highest_NQR_line_MHz": 162}, "Hf2": {"Vzz_1e21_V_per_m2": 4.74, "asymmetry": 0.0, "isotope": "177Hf", "quadrupole_coupling_size_MHz": 387, "highest_NQR_line_MHz": 82.8}, "Ga": {"Vzz_1e21_V_per_m2": -15.8, "asymmetry": 0.0, "Vzz_axis": "along c", "isotope": "69Ga", "quadrupole_coupling_size_MHz": 65.3, "highest_NQR_line_MHz": 32.7}, "C": {"Vzz_1e21_V_per_m2": 0.35, "asymmetry": 0.0}, "N": {"Vzz_1e21_V_per_m2": -0.44, "asymmetry": 0.0, "isotope": "14N", "quadrupole_coupling_size_MHz": 0.218, "highest_NQR_line_MHz": 0.163}}}, "ground_state": {"method": "r²SCAN", "program": "dft", "energy_above_hull_meV_per_atom": 56, "magnetic_order": "none"}, "notes_on_the_results": {"notes": ["By Löwdin's projections, Ga's p orbital along the axis of Vzz holds 1.06 electrons, and the two across it 0.64 each on average. These counts move charge from anions to cations, so they compare only between sites with like neighbours, and to about 0.03 electron. In our tests such counts followed large changes of a gradient, but not always those of about 10%.", "At Hf1, Hf2, C and N, a coarser mesh of k-points may change the gradient by up to a quarter, or by 0.04 × 10²¹ V/m² where it is small."]}, "run_times": {"this_property": ["r²SCAN single point with electric field gradients, 2 runs (8 atoms): 19 s (1,800 k-points) and 27 s (3,528 k-points) on 16 vCPUs.", "r²SCAN single point (8 atoms, 900 k-points): 31 s on 4 vCPUs (AMD EPYC).", "Together these used 14 vCPU-minutes."]}}